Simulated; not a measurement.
{"formula": "Zr8N7", "space_group": "C2/m", "property": "surface energy and work function", "of": {"face": "(1 0 0)", "terminations": ["3 N, with 4 Zr at 1.34 Å beneath it as cut", "4 Zr, with 4 N at 1.31 Å beneath it as cut"]}, "method": {"name": "r²SCAN on a slab", "program": "dft", "known_error": "In our r²SCAN tests, work functions were 0.2 eV too low on average and up to 0.7 (37 faces of 16 crystals), and five elements' mean surface energies within 21% of measurement; compounds' are untested."}, "notes": ["The surface stress is rough: in our test on one face of a metal, it went from 0.8 to 1.9 N/m with the mesh and the thickness.", "The cut breaks 32.9 Zr–Zr (3.22 to 3.32 Å) and 24.7 Zr–N (2.28 to 2.30 Å) bonds per nm², for the two new faces together.", "The slab's two sides differ, so its energy and stress are their means, and any pair of numbers is in the order of the terminations.", "The slab is bare and stoichiometric. A learned potential (PET-OMat) chose its cut and starting positions, from which r²SCAN relaxed it, with its middle held. A reconstruction may have been missed, and no other thickness was tried."], "values": {"mean_surface_energy_J_per_m2": 2.67, "work_function_eV": [5.19, 4.49], "mean_tensile_surface_stress_averaged_over_directions_N_per_m": -0.6, "outer_atoms_move_out_from_slab_middle_A": [{"N": -0.29}, {"Zr": -0.06}]}, "structure": {"cell": {"a": 11.255, "b": 6.495, "c": 5.617, "beta": 109.68}, "sites": [["Zr", "4i", 0.1248, 0, 0.749], ["Zr", "4i", 0.3722, 0, 0.2579], ["Zr", "8j", 0.1273, 0.2441, 0.2563], ["N", "2a", 0, 0, 0], ["N", "4e", 0.25, 0.25, 0], ["N", "4h", 0, 0.2486, 0.5], ["N", "4i", 0.249, 0, 0.4987]], "relaxed_in": "r²SCAN", "starting_structure": "a calculated one from the Open Quantum Materials Database", "slab": {"atoms": 30, "thickness_A": 10.6, "surface_cell": {"a": 5.62, "b": 6.49, "gamma": 90.0}}}, "ground_state": {"method": "r²SCAN", "program": "dft", "energy_above_hull_meV_per_atom": 1, "magnetic_order": "none"}, "notes_on_the_results": {"notes": ["Another cut of this face gives 2.54 J/m²."]}, "run_times": {"this_property": ["The learned potential PET-OMat, first guess at the structure, which DFT may not use (15 atoms): 12 s on 4 vCPUs (AMD EPYC).", "The learned potential PET-OMat, screening and relaxations of candidate slabs, 3 runs (at most 112 atoms): from 37 s (1 face) to 2.4 min (16 faces) on 16 vCPUs (Intel Xeon), summing to 3.9 min.", "r²SCAN relaxation in a fixed cell (45 atoms, 36 k-points, cell with vacuum, 6 steps): 5 s on one H100 GPU.", "r²SCAN relaxation in a fixed cell, 4 runs (cell with vacuum): from 43 s (30 atoms, 42 k-points, 5 steps) to 91 s (60 atoms, 21 k-points, 6 steps) on 16 vCPUs (AMD EPYC), summing to 4.8 min.", "r²SCAN single point (45 atoms, 81 k-points, cell with vacuum): 5.6 min on 4 vCPUs (Intel Xeon Platinum 8488C).", "r²SCAN single point, 8 runs: from 39 s (15 atoms, 1,080 k-points) to 1.7 min (30 atoms, 600 k-points) on 16 vCPUs (AMD EPYC), summing to 9.5 min.", "r²SCAN single point (15 atoms, 1,215 k-points): 4 s on one H100 GPU.", "Together these used 5.2 vCPU-hours and 9 s of an H100.", "These runs were for 5 cuts of its faces together."]}}